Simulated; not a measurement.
{"formula": "ZrPtAg", "space_group": "I4mm", "property": "relaxed structure and formation energy", "method": {"name": "r²SCAN", "program": "our DFT code", "known_error": "On alloys and other crystals with few anions or none in our tests, it missed measured formation enthalpies by 0.05 eV per atom and volumes by 1.5% on average. Its competing phases and elements may have used any of our builds. Put on one zero, their energies agreed within 0.13 meV per atom in nine of ten, but about one magnetic run in fifty ended in another state."}, "notes": ["A learned potential took the relaxation's first steps, and DFT finished it. No distortion of lower symmetry was looked for, except any that an order of spins or orbitals brings, so the crystal may be unstable against one.", "The values with spin–orbit coupling rest on a further run, with no atom moved. All the others leave it out. In our tests on six compounds, our DFT code and VASP differed by 0.01 eV per atom on average in the coupling's effect on the formation energy.", "The hull is built from a list of measured and predicted phases of these elements, in the same method. Most of those were relaxed by a learned potential and then loosely by DFT, which in a few left the potential's cell as it was.", "In our tests the cohesive energies of 22 transition metals missed by 0.4 eV per atom on average, and a compound carries its elements' errors in proportion.", "The states at the Fermi level are averaged over about 0.1 eV.", "The formation energy is relative to ω-Zr (lower in r²SCAN than its usual form), fcc Pt and fcc Ag.", "Our list of phases has no other structure of this formula, so none was compared."], "structure": {"cell": {"a": 3.519, "c": 8.764}, "sites": [["Zr", "2a", 0, 0, 0], ["Pt", "2a", 0, 0, 0.3525], ["Ag", "2a", 0, 0, 0.679]], "relaxed_in": "r²SCAN", "before_relaxation": {"source": "a calculated one from the Alexandria database", "space_group": "I4mm", "cell": {"a": 3.541, "c": 8.849}, "sites": [["Zr", "2a", 0, 0, 0], ["Pt", "2a", 0, 0, 0.3528], ["Ag", "2a", 0, 0, 0.6787]]}}, "values": {"formation_energy_eV_per_atom": -0.695, "energy_above_hull_meV_per_atom": 109, "cohesive_energy_eV_per_atom": 5.44, "band_gap_eV": 0.0, "states_at_fermi_level_per_eV_per_atom": 0.36, "unenhanced_sommerfeld_coefficient_mJ_per_K2_per_mol_of_atoms": 0.85, "density_g_per_cm3": 12.06, "volume_Å3_per_atom": 18.09, "magnetic_order": "none", "formation_energy_with_spin_orbit_eV_per_atom": -0.679, "band_gap_with_spin_orbit_eV": 0.0, "states_at_fermi_level_with_spin_orbit_per_eV_per_atom": 0.37, "dimensions_of_bonding": 3, "is_polar": true, "nearest_neighbours_Å": {"Zr–Pt": 2.8, "Zr–Ag": 2.81}, "neighbours": {"Zr": "5 Pt (4 at 2.80 and 1 at 3.09 Å), 5 Ag (1 at 2.81 and 4 at 2.94 Å) and 4 Zr at 3.52 Å", "Pt": "5 Zr (4 at 2.80 and 1 at 3.09 Å) and 5 Ag (1 at 2.86 and 4 at 2.92 Å)", "Ag": "5 Zr (1 at 2.81 and 4 at 2.94 Å) and 5 Pt (1 at 2.86 and 4 at 2.92 Å)"}, "shortest_distances_of_other_pairs_Å": {"Pt–Pt": 3.52, "Ag–Ag": 3.52}, "lowest_mixture_of_other_formulas": [{"formula": "ZrPt", "space_group": "Cmcm", "share_of_atoms": 0.667, "formation_energy_eV_per_atom": -1.207, "structure_is_from": "the Materials Project"}, {"formula": "Ag", "share_of_atoms": 0.333}], "energy_above_that_mixture_meV_per_atom": 109}, "notes_on_the_results": {"notes": ["No lower state came from starting with parallel spins."]}, "run_times": {"relaxation_and_ground_state": ["The learned potential PET-MAD, first guess at the structure, which DFT may not use (3 atoms): 8 s on 4 vCPUs (Intel Xeon).", "Our DFT code, r²SCAN single point, 4 runs (3 atoms): from 5 s (576 k-points, light settings) to 9 s (576 k-points, spin-polarised, light settings) on 4 vCPUs (AMD EPYC), summing to 27 s.", "Our DFT code, r²SCAN relaxation (3 atoms, 864 k-points, 5 steps): 10 s on 4 vCPUs (AMD EPYC).", "Our DFT code, r²SCAN relaxation (3 atoms, 4,000 k-points, 5 steps): 12 s on 16 vCPUs (AMD EPYC).", "Our DFT code, r²SCAN single point with band energies (3 atoms, 864 k-points, bands at 348 k-points): 14 s on 4 vCPUs (AMD EPYC).", "Our DFT code, r²SCAN single point with density of states (3 atoms, 3,087 k-points): 15 s on 4 vCPUs (AMD EPYC).", "Our DFT code, r²SCAN+SOC single point with density of states (3 atoms, 3,087 k-points): 19 s on 16 vCPUs (AMD EPYC).", "Together these used 13 vCPU-minutes."]}}